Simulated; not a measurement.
{"material": "amorphous Tb₀.₇P₀.₃O₁.₁N₀.₄₇ on GaN", "family": "amorphous insulators on GaN and silicon carbide", "design": {"channel": "GaN", "host": "Tb", "guest": "P", "share": 0.3, "nitrogen": 0.3}, "what": "one periodic stack of amorphous Tb₀.₇P₀.₃O₁.₁N₀.₄₇ and GaN(0001), with two interfaces", "formula": "Ga120Tb30H18N143O52P13", "method": "Quenched from the melt with the learned potential PET-MAD, and partly relaxed in r²SCAN (our DFT code) with the channel's inner planes held. The barriers use this stack's line-up, HSE06 edges for the channel, and dielectric-dependent PBE0 edges for the vibrating glass. The channel is two mirrored halves, whose backs are capped with hydrogen and face each other across a gap.", "check_against_measurements": {"summary": "Barriers for holes were compared with 18 photoemission values from three groups, mostly of simple oxides on GaN. A change of insulator within one group's values was 0.63 eV off, against 1.03 eV for predicting no change, but among the metal oxides alone it was hardly better than predicting no change. Barriers for electrons failed the same check (1.6 eV off, no better than no change), and oxynitrides, the interface's own dipole and the other properties are unchecked.", "properties": {"barrier for holes": {"bar": "missed, with an error in a change of 0.63 eV, where 0.5 was allowed and predicting no change gives 1.03", "least_change_taken_as_resolved": "0.65 eV"}}, "failed": {"barrier for electrons": "an error in a change of 1.63 eV, against a bar of 0.50 and 1.60 for predicting no change"}}, "known_limit": "Against 12 measured cases on GaN and SiC, ten of this method's conduction edges were within about 0.8 eV, as often high as low. MgO's was about 3 eV too low, and that of an oxide of Al and Ti 1.5 eV too high. So a change in the barrier for electrons between insulators was no better than predicting none. Where our DFT code holds a lanthanide's 4f shell in the core, it uses pslibrary's PAW files with an added f projector. That projector was set by agreement with VASP, so a repeat in VASP isn't wholly independent.", "caveats": ["The learned potential treated Tb as Y. DFT has Tb with its 4f shell in the core, so the edges leave out any 4f levels.", "By our own rule, a cell is partly crystallised if its cations' strongest Bragg peak is over half a perfect crystal's. Glassy ones have 0.15 to 0.4 of it, and some lie between.", "The hybrid's gaps of these glasses can miss those of real films by about 2 eV either way. Silica's is 9.9 eV against a measured 8.9 (Afanas'ev and Stesmans, 2000), and MgO's barriers on GaN are 2.3 eV for holes and 0.1 for electrons, against a measured 1.2 and 2.8 (Supardan and colleagues, 2019)."], "quench_ps": 13.8, "partly_crystallised": false, "strongest_bragg_peak_of_the_cations": 0.176, "barriers_ev": {"electrons": 2.641, "holes": -1.011}, "r2scan_gap_at_one_k_point_ev": 0.61, "largest_force_left_ev_angstrom": 0.136, "structure_from_learned_potential": {"lattice_angstrom": [[9.567, 5.524, 0.0], [-9.567, 5.524, 0.0], [0.0, 0.0, 47.193]], "sites_fractional": [["Ga", 0.9953, 0.4944, 0.5943], ["Ga", 0.1591, 0.8297, 0.5873], ["Ga", 0.9971, 0.9993, 0.6015], ["Ga", 0.1623, 0.3284, 0.5953], ["Ga", 0.3288, 0.6638, 0.5945], ["Ga", 0.3316, 0.167, 0.5977], ["Ga", 0.5, 0.4979, 0.5867], ["Ga", 0.6634, 0.8294, 0.5955], ["Ga", 0.4967, 0.996, 0.5906], ["Ga", 0.6649, 0.3298, 0.5944], ["Ga", 0.8183, 0.6577, 0.5991], ["Ga", 0.824, 0.1576, 0.593], ["N", 0.1642, 0.6641, 0.5804], ["N", 0.3287, 0.9986, 0.5812], ["N", 0.1642, 0.1622, 0.5827], ["N", 0.3306, 0.4984, 0.5808], ["N", 0.4943, 0.8263, 0.5804], ["N", 0.497, 0.3289, 0.5808], ["N", 0.6638, 0.6677, 0.5797], ["N", 0.8323, 0.9944, 0.5819], ["N", 0.6627, 0.1634, 0.5794], ["N", 0.8309, 0.4995, 0.5815], ["N", 0.9902, 0.8288, 0.5836], ["N", 0.9928, 0.3255, 0.5808], ["Ga", 0.1663, 0.6649, 0.5385], ["Ga", 0.3338, 0.0016, 0.5387], ["Ga", 0.1656, 0.1652, 0.541], ["Ga", 0.3313, 0.4995, 0.5386], ["Ga", 0.4999, 0.8315, 0.5391], ["Ga", 0.4996, 0.3307, 0.5388], ["Ga", 0.6685, 0.6689, 0.5385], ["Ga", 0.8342, 0.9993, 0.5403], ["Ga", 0.6677, 0.1673, 0.5385], ["Ga", 0.8333, 0.5008, 0.5402], ["Ga", 0.9955, 0.8332, 0.5403], ["Ga", 0.9989, 0.3319, 0.5395], ["N", 0.0, 0.5, 0.5259], ["N", 0.1667, 0.8333, 0.5259], ["N", 0.0, 0.0, 0.5259], ["N", 0.1667, 0.3333, 0.5259], ["N", 0.3333, 0.6667, 0.5259], ["N", 0.3333, 0.1667, 0.5259], ["N", 0.5, 0.5, 0.5259], ["N", 0.6667, 0.8333, 0.5259], ["N", 0.5, 0.0, 0.5259], ["N", 0.6667, 0.3333, 0.5259], ["N", 0.8333, 0.6667, 0.5259], ["N", 0.8333, 0.1667, 0.5259], ["Ga", 0.0, 0.5, 0.4845], ["Ga", 0.1667, 0.8333, 0.4845], ["Ga", 0.0, 0.0, 0.4845], ["Ga", 0.1667, 0.3333, 0.4845], ["Ga", 0.3333, 0.6667, 0.4845], ["Ga", 0.3333, 0.1667, 0.4845], ["Ga", 0.5, 0.5, 0.4845], ["Ga", 0.6667, 0.8333, 0.4845], ["Ga", 0.5, 0.0, 0.4845], ["Ga", 0.6667, 0.3333, 0.4845], ["Ga", 0.8333, 0.6667, 0.4845], ["Ga", 0.8333, 0.1667, 0.4845], ["N", 0.1667, 0.6667, 0.4709], ["N", 0.3333, 1.0, 0.4709], ["N", 0.1667, 0.1667, 0.4709], ["N", 0.3333, 0.5, 0.4709], ["N", 0.5, 0.8333, 0.4709], ["N", 0.5, 0.3333, 0.4709], ["N", 0.6667, 0.6667, 0.4709], ["N", 0.8333, 1.0, 0.4709], ["N", 0.6667, 0.1667, 0.4709], ["N", 0.8333, 0.5, 0.4709], ["N", 0.0, 0.8333, 0.4709], ["N", 1.0, 0.3333, 0.4709], ["Ga", 0.1667, 0.6667, 0.4294], ["Ga", 0.3333, 1.0, 0.4294], ["Ga", 0.1667, 0.1667, 0.4294], ["Ga", 0.3333, 0.5, 0.4294], ["Ga", 0.5, 0.8333, 0.4294], ["Ga", 0.5, 0.3333, 0.4294], ["Ga", 0.6667, 0.6667, 0.4294], ["Ga", 0.8333, 1.0, 0.4294], ["Ga", 0.6667, 0.1667, 0.4294], ["Ga", 0.8333, 0.5, 0.4294], ["Ga", 0.0, 0.8333, 0.4294], ["Ga", 1.0, 0.3333, 0.4294], ["N", 0.0, 0.5, 0.4159], ["N", 0.1667, 0.8333, 0.4159], ["N", 0.0, 0.0, 0.4159], ["N", 0.1667, 0.3333, 0.4159], ["N", 0.3333, 0.6667, 0.4159], ["N", 0.3333, 0.1667, 0.4159], ["N", 0.5, 0.5, 0.4159], ["N", 0.6667, 0.8333, 0.4159], ["N", 0.5, 0.0, 0.4159], ["N", 0.6667, 0.3333, 0.4159], ["N", 0.8333, 0.6667, 0.4159], ["N", 0.8333, 0.1667, 0.4159], ["Ga", 0.0, 0.5, 0.3744], ["Ga", 0.1667, 0.8333, 0.3744], ["Ga", 0.0, 0.0, 0.3744], ["Ga", 0.1667, 0.3333, 0.3744], ["Ga", 0.3333, 0.6667, 0.3744], ["Ga", 0.3333, 0.1667, 0.3744], ["Ga", 0.5, 0.5, 0.3744], ["Ga", 0.6667, 0.8333, 0.3744], ["Ga", 0.5, 0.0, 0.3744], ["Ga", 0.6667, 0.3333, 0.3744], ["Ga", 0.8333, 0.6667, 0.3744], ["Ga", 0.8333, 0.1667, 0.3744], ["N", 0.1667, 0.6667, 0.3608], ["N", 0.3333, 1.0, 0.3608], ["N", 0.1667, 0.1667, 0.3608], ["N", 0.3333, 0.5, 0.3608], ["N", 0.5, 0.8333, 0.3608], ["N", 0.5, 0.3333, 0.3608], ["N", 0.6667, 0.6667, 0.3608], ["N", 0.8333, 1.0, 0.3608], ["N", 0.6667, 0.1667, 0.3608], ["N", 0.8333, 0.5, 0.3608], ["N", 0.0, 0.8333, 0.3608], ["N", 1.0, 0.3333, 0.3608], ["H", 0.3333, 1.0, 0.3392], ["H", 0.1667, 0.1667, 0.3392], ["H", 0.3333, 0.5, 0.3392], ["H", 0.5, 0.8333, 0.3392], ["H", 0.6667, 0.6667, 0.3392], ["H", 0.6667, 0.1667, 0.3392], ["H", 0.8333, 0.5, 0.3392], ["H", 0.0, 0.8333, 0.3392], ["H", 1.0, 0.3333, 0.3392], ["Ga", 0.0046, 0.5031, 0.0025], ["Ga", 0.1703, 0.8414, 0.9996], ["Ga", 0.0187, 0.0175, 0.9966], ["Ga", 0.1799, 0.3448, 0.9981], ["Ga", 0.3366, 0.6754, 0.0023], ["Ga", 0.3392, 0.1725, 0.0015], ["Ga", 0.5026, 0.5021, 0.008], ["Ga", 0.6743, 0.8326, 0.9968], ["Ga", 0.5074, 0.0056, 0.0071], ["Ga", 0.6749, 0.3387, 0.9974], ["Ga", 0.8417, 0.6721, 0.0015], ["Ga", 0.8411, 0.1705, 0.9969], ["N", 0.1702, 0.6741, 0.0148], ["N", 0.3405, 0.0066, 0.0141], ["N", 0.177, 0.1772, 0.0146], ["N", 0.3401, 0.5105, 0.0152], ["N", 0.5111, 0.8392, 0.0132], ["N", 0.5085, 0.3372, 0.0135], ["N", 0.6714, 0.6694, 0.0142], ["N", 0.8401, 0.0023, 0.0107], ["N", 0.6757, 0.1732, 0.0129], ["N", 0.8352, 0.5023, 0.014], ["N", 0.005, 0.8443, 0.013], ["N", 0.0074, 0.3342, 0.0127], ["Ga", 0.1665, 0.6678, 0.0556], ["Ga", 0.3323, 0.0001, 0.056], ["Ga", 0.1666, 0.1674, 0.0551], ["Ga", 0.3315, 0.4999, 0.0564], ["Ga", 0.5021, 0.8327, 0.0557], ["Ga", 0.5013, 0.3319, 0.0558], ["Ga", 0.6691, 0.6692, 0.0559], ["Ga", 0.8352, 0.0007, 0.0533], ["Ga", 0.6706, 0.1698, 0.0552], ["Ga", 0.8332, 0.5001, 0.0552], ["Ga", 0.0012, 0.8362, 0.0545], ["Ga", 0.0011, 0.3324, 0.0544], ["N", 0.0, 0.5, 0.0686], ["N", 0.1667, 0.8333, 0.0686], ["N", 0.0, 0.0, 0.0686], ["N", 0.1667, 0.3333, 0.0686], ["N", 0.3333, 0.6667, 0.0686], ["N", 0.3333, 0.1667, 0.0686], ["N", 0.5, 0.5, 0.0686], ["N", 0.6667, 0.8333, 0.0686], ["N", 0.5, 0.0, 0.0686], ["N", 0.6667, 0.3333, 0.0686], ["N", 0.8333, 0.6667, 0.0686], ["N", 0.8333, 0.1667, 0.0686], ["Ga", 0.0, 0.5, 0.1101], ["Ga", 0.1667, 0.8333, 0.1101], ["Ga", 0.0, 0.0, 0.1101], ["Ga", 0.1667, 0.3333, 0.1101], ["Ga", 0.3333, 0.6667, 0.1101], ["Ga", 0.3333, 0.1667, 0.1101], ["Ga", 0.5, 0.5, 0.1101], ["Ga", 0.6667, 0.8333, 0.1101], ["Ga", 0.5, 0.0, 0.1101], ["Ga", 0.6667, 0.3333, 0.1101], ["Ga", 0.8333, 0.6667, 0.1101], ["Ga", 0.8333, 0.1667, 0.1101], ["N", 0.1667, 0.6667, 0.1236], ["N", 0.3333, 1.0, 0.1236], ["N", 0.1667, 0.1667, 0.1236], ["N", 0.3333, 0.5, 0.1236], ["N", 0.5, 0.8333, 0.1236], ["N", 0.5, 0.3333, 0.1236], ["N", 0.6667, 0.6667, 0.1236], ["N", 0.8333, 1.0, 0.1236], ["N", 0.6667, 0.1667, 0.1236], ["N", 0.8333, 0.5, 0.1236], ["N", 0.0, 0.8333, 0.1236], ["N", 1.0, 0.3333, 0.1236], ["Ga", 0.1667, 0.6667, 0.1651], ["Ga", 0.3333, 1.0, 0.1651], ["Ga", 0.1667, 0.1667, 0.1651], ["Ga", 0.3333, 0.5, 0.1651], ["Ga", 0.5, 0.8333, 0.1651], ["Ga", 0.5, 0.3333, 0.1651], ["Ga", 0.6667, 0.6667, 0.1651], ["Ga", 0.8333, 1.0, 0.1651], ["Ga", 0.6667, 0.1667, 0.1651], ["Ga", 0.8333, 0.5, 0.1651], ["Ga", 0.0, 0.8333, 0.1651], ["Ga", 1.0, 0.3333, 0.1651], ["N", 0.0, 0.5, 0.1787], ["N", 0.1667, 0.8333, 0.1787], ["N", 0.0, 0.0, 0.1787], ["N", 0.1667, 0.3333, 0.1787], ["N", 0.3333, 0.6667, 0.1787], ["N", 0.3333, 0.1667, 0.1787], ["N", 0.5, 0.5, 0.1787], ["N", 0.6667, 0.8333, 0.1787], ["N", 0.5, 0.0, 0.1787], ["N", 0.6667, 0.3333, 0.1787], ["N", 0.8333, 0.6667, 0.1787], ["N", 0.8333, 0.1667, 0.1787], ["Ga", 0.0, 0.5, 0.2201], ["Ga", 0.1667, 0.8333, 0.2201], ["Ga", 0.0, 0.0, 0.2201], ["Ga", 0.1667, 0.3333, 0.2201], ["Ga", 0.3333, 0.6667, 0.2201], ["Ga", 0.3333, 0.1667, 0.2201], ["Ga", 0.5, 0.5, 0.2201], ["Ga", 0.6667, 0.8333, 0.2201], ["Ga", 0.5, 0.0, 0.2201], ["Ga", 0.6667, 0.3333, 0.2201], ["Ga", 0.8333, 0.6667, 0.2201], ["Ga", 0.8333, 0.1667, 0.2201], ["N", 0.1667, 0.6667, 0.2337], ["N", 0.3333, 1.0, 0.2337], ["N", 0.1667, 0.1667, 0.2337], ["N", 0.3333, 0.5, 0.2337], ["N", 0.5, 0.8333, 0.2337], ["N", 0.5, 0.3333, 0.2337], ["N", 0.6667, 0.6667, 0.2337], ["N", 0.8333, 1.0, 0.2337], ["N", 0.6667, 0.1667, 0.2337], ["N", 0.8333, 0.5, 0.2337], ["N", 0.0, 0.8333, 0.2337], ["N", 1.0, 0.3333, 0.2337], ["H", 0.3333, 1.0, 0.2553], ["H", 0.1667, 0.1667, 0.2553], ["H", 0.3333, 0.5, 0.2553], ["H", 0.5, 0.8333, 0.2553], ["H", 0.6667, 0.6667, 0.2553], ["H", 0.6667, 0.1667, 0.2553], ["H", 0.8333, 0.5, 0.2553], ["H", 0.0, 0.8333, 0.2553], ["H", 1.0, 0.3333, 0.2553], ["N", 0.1673, 0.3612, 0.634], ["Tb", 0.8338, 0.484, 0.6569], ["N", 0.3922, 0.7375, 0.896], ["O", 0.4174, 0.6656, 0.808], ["O", 0.556, 0.7031, 0.8593], ["O", 0.0504, 0.7868, 0.866], ["O", 0.2969, 0.5346, 0.7418], ["O", 0.9969, 0.6832, 0.7773], ["N", 0.1942, 0.7184, 0.7193], ["N", 0.7409, 0.0923, 0.7755], ["O", 0.356, 0.1671, 0.6357], ["N", 0.5206, 0.1663, 0.8915], ["O", 0.8772, 0.4333, 0.7957], ["Tb", 0.5174, 0.3057, 0.9272], ["O", 0.7359, 0.9165, 0.812], ["Tb", 0.161, 0.6816, 0.9424], ["O", 0.1152, 0.2061, 0.8048], ["O", 0.141, 0.4754, 0.6776], ["Tb", 0.4982, 0.9173, 0.8009], ["O", 0.4832, 0.4092, 0.6841], ["O", 0.0015, 0.5061, 0.9643], ["Tb", 0.4205, 0.5925, 0.9369], ["O", 0.018, 0.9924, 0.8375], ["O", 0.8306, 0.1658, 0.9577], ["Tb", 0.527, 0.7073, 0.7288], ["Tb", 0.2976, 0.4066, 0.7779], ["Tb", 0.7913, 0.2482, 0.7329], ["Tb", 0.5688, 0.9744, 0.8823], ["O", 0.2939, 0.6378, 0.6356], ["N", 0.6764, 0.7994, 0.9567], ["O", 0.7773, 0.108, 0.6344], ["P", 0.6748, 0.2823, 0.8814], ["P", 0.3156, 0.8397, 0.7377], ["O", 0.1774, 0.8552, 0.962], ["P", 0.5718, 0.432, 0.7696], ["O", 0.5154, 0.9865, 0.6297], ["O", 0.5788, 0.3151, 0.7505], ["Tb", 0.6751, 0.4888, 0.7127], ["O", 0.3205, 0.7892, 0.768], ["P", 0.1526, 0.4902, 0.645], ["N", 0.8771, 0.4888, 0.7423], ["Tb", 0.2016, 0.3145, 0.8755], ["O", 0.0498, 0.5411, 0.9073], ["P", 0.4126, 0.6335, 0.874], ["O", 0.4578, 0.8826, 0.7231], ["O", 0.0173, 0.9357, 0.705], ["Tb", 0.191, 0.0622, 0.6685], ["Tb", 0.9816, 0.1952, 0.6624], ["N", 0.2745, 0.5449, 0.8533], ["Tb", 0.358, 0.1437, 0.7654], ["O", 0.8978, 0.9714, 0.7678], ["Tb", 0.0548, 0.8019, 0.8191], ["Tb", 0.5405, 0.5964, 0.6581], ["O", 0.3954, 0.5055, 0.8931], ["Tb", 0.1639, 0.6783, 0.8725], ["O", 0.97, 0.2332, 0.8528], ["O", 0.4133, 0.6347, 0.688], ["N", 0.7759, 0.2168, 0.8889], ["O", 0.8125, 0.7746, 0.9163], ["P", 0.6377, 0.9692, 0.6441], ["O", 0.8318, 0.6741, 0.9622], ["O", 0.1997, 0.0321, 0.8035], ["N", 0.7533, 0.6244, 0.6365], ["Tb", 0.0184, 0.1153, 0.7311], ["P", 0.2175, 0.2171, 0.9488], ["N", 0.7291, 0.551, 0.7799], ["P", 0.2624, 0.6064, 0.8203], ["O", 0.6039, 0.9825, 0.6749], ["N", 0.2514, 0.3702, 0.9603], ["O", 0.1471, 0.2106, 0.6899], ["O", 0.3274, 0.9751, 0.677], ["Tb", 0.6415, 0.6792, 0.8087], ["N", 0.0672, 0.0863, 0.9576], ["O", 0.6832, 0.3269, 0.8505], ["Tb", 0.867, 0.0174, 0.9336], ["O", 0.6987, 0.3131, 0.6925], ["Tb", 0.0134, 0.754, 0.7252], ["O", 0.6678, 0.3085, 0.6323], ["N", 0.0202, 0.4995, 0.6336], ["N", 0.6388, 0.8307, 0.636], ["O", 0.7262, 0.4085, 0.9027], ["Tb", 0.856, 0.8065, 0.6696], ["P", 0.8841, 0.1648, 0.88], ["Tb", 0.5275, 0.1619, 0.6632], ["O", 0.0026, 0.3082, 0.7551], ["O", 0.6709, 0.7003, 0.6966], ["P", 0.1522, 0.1148, 0.8242], ["O", 0.3346, 0.6814, 0.9637], ["P", 0.7324, 0.6995, 0.9434], ["O", 0.6367, 0.8197, 0.7678], ["Tb", 0.8711, 0.3629, 0.9315], ["O", 0.8219, 0.7162, 0.8307], ["N", 0.1599, 0.4803, 0.8008], ["Tb", 0.3042, 0.4081, 0.7061], ["Tb", 0.3376, 0.7839, 0.6793], ["O", 0.5082, 0.9966, 0.8432], ["O", 0.2645, 0.2358, 0.9171], ["N", 0.003, 0.0084, 0.6415], ["Tb", 0.8714, 0.8312, 0.8685], ["O", 0.3415, 0.1919, 0.9618], ["N", 0.2214, 0.7241, 0.8262], ["Tb", 0.4677, 0.1852, 0.834], ["O", 0.6002, 0.5515, 0.9375], ["O", 0.2825, 0.9605, 0.7397], ["P", 0.8615, 0.5299, 0.774], ["O", 0.6682, 0.3215, 0.9589], ["Tb", 0.9463, 0.2741, 0.8017], ["P", 0.7631, 0.9624, 0.7796], ["O", 0.8814, 0.1588, 0.7046], ["N", 0.4677, 0.3597, 0.7961], ["O", 0.0004, 0.2251, 0.9044], ["N", 0.2688, 0.202, 0.847], ["O", 0.4675, 0.0885, 0.7944], ["N", 0.5209, 0.5135, 0.7489], ["Tb", 0.1174, 0.5455, 0.7554], ["N", 0.8011, 0.9988, 0.8845], ["O", 0.2395, 0.2411, 0.7456], ["N", 0.8834, 0.6393, 0.6906]]}, "structure_after_r2scan": {"lattice_angstrom": [[9.567, 5.524, 0.0], [-9.567, 5.524, 0.0], [0.0, 0.0, 47.193]], "sites_fractional": [["Ga", 0.9926, 0.4931, 0.5929], ["Ga", 0.1603, 0.8277, 0.5881], ["Ga", 0.9951, 0.9977, 0.6011], ["Ga", 0.1632, 0.3289, 0.5959], ["Ga", 0.329, 0.6603, 0.5947], ["Ga", 0.3304, 0.1661, 0.5978], ["Ga", 0.5204, 0.5031, 0.594], ["Ga", 0.6628, 0.8276, 0.5954], ["Ga", 0.4959, 0.9936, 0.5907], ["Ga", 0.661, 0.3232, 0.5941], ["Ga", 0.8132, 0.6538, 0.5976], ["Ga", 0.824, 0.1561, 0.5927], ["N", 0.165, 0.6625, 0.5799], ["N", 0.3286, 0.9975, 0.5812], ["N", 0.1628, 0.1616, 0.5829], ["N", 0.3391, 0.497, 0.5829], ["N", 0.4932, 0.8244, 0.5802], ["N", 0.4966, 0.3279, 0.5811], ["N", 0.6666, 0.6716, 0.5783], ["N", 0.8314, 0.9933, 0.5814], ["N", 0.6621, 0.1595, 0.5789], ["N", 0.8266, 0.4952, 0.5809], ["N", 0.9904, 0.8258, 0.5838], ["N", 0.9932, 0.3247, 0.5803], ["Ga", 0.167, 0.6652, 0.5386], ["Ga", 0.3338, 0.0018, 0.5391], ["Ga", 0.1656, 0.1655, 0.5413], ["Ga", 0.3347, 0.4992, 0.5406], ["Ga", 0.4998, 0.8311, 0.5393], ["Ga", 0.4992, 0.3326, 0.5398], ["Ga", 0.6667, 0.6678, 0.5385], ["Ga", 0.8337, 0.9986, 0.5404], ["Ga", 0.6675, 0.167, 0.5385], ["Ga", 0.8321, 0.5, 0.5399], ["Ga", 0.9953, 0.8327, 0.5406], ["Ga", 0.9991, 0.3315, 0.5395], ["N", 0.0, 0.5, 0.5259], ["N", 0.1667, 0.8333, 0.5259], ["N", 0.0, 0.0, 0.5259], ["N", 0.1667, 0.3333, 0.5259], ["N", 0.3333, 0.6667, 0.5259], ["N", 0.3333, 0.1667, 0.5259], ["N", 0.5, 0.5, 0.5259], ["N", 0.6667, 0.8333, 0.5259], ["N", 0.5, 0.0, 0.5259], ["N", 0.6667, 0.3333, 0.5259], ["N", 0.8333, 0.6667, 0.5259], ["N", 0.8333, 0.1667, 0.5259], ["Ga", 0.0, 0.5, 0.4845], ["Ga", 0.1667, 0.8333, 0.4845], ["Ga", 0.0, 0.0, 0.4845], ["Ga", 0.1667, 0.3333, 0.4845], ["Ga", 0.3333, 0.6667, 0.4845], ["Ga", 0.3333, 0.1667, 0.4845], ["Ga", 0.5, 0.5, 0.4845], ["Ga", 0.6667, 0.8333, 0.4845], ["Ga", 0.5, 0.0, 0.4845], ["Ga", 0.6667, 0.3333, 0.4845], ["Ga", 0.8333, 0.6667, 0.4845], ["Ga", 0.8333, 0.1667, 0.4845], ["N", 0.1667, 0.6667, 0.4709], ["N", 0.3333, 1.0, 0.4709], ["N", 0.1667, 0.1667, 0.4709], ["N", 0.3333, 0.5, 0.4709], ["N", 0.5, 0.8333, 0.4709], ["N", 0.5, 0.3333, 0.4709], ["N", 0.6667, 0.6667, 0.4709], ["N", 0.8333, 1.0, 0.4709], ["N", 0.6667, 0.1667, 0.4709], ["N", 0.8333, 0.5, 0.4709], ["N", 0.0, 0.8333, 0.4709], ["N", 1.0, 0.3333, 0.4709], ["Ga", 0.1667, 0.6667, 0.4294], ["Ga", 0.3333, 1.0, 0.4294], ["Ga", 0.1667, 0.1667, 0.4294], ["Ga", 0.3333, 0.5, 0.4294], ["Ga", 0.5, 0.8333, 0.4294], ["Ga", 0.5, 0.3333, 0.4294], ["Ga", 0.6667, 0.6667, 0.4294], ["Ga", 0.8333, 1.0, 0.4294], ["Ga", 0.6667, 0.1667, 0.4294], ["Ga", 0.8333, 0.5, 0.4294], ["Ga", 0.0, 0.8333, 0.4294], ["Ga", 1.0, 0.3333, 0.4294], ["N", 0.0, 0.5, 0.4159], ["N", 0.1667, 0.8333, 0.4159], ["N", 0.0, 0.0, 0.4159], ["N", 0.1667, 0.3333, 0.4159], ["N", 0.3333, 0.6667, 0.4159], ["N", 0.3333, 0.1667, 0.4159], ["N", 0.5, 0.5, 0.4159], ["N", 0.6667, 0.8333, 0.4159], ["N", 0.5, 0.0, 0.4159], ["N", 0.6667, 0.3333, 0.4159], ["N", 0.8333, 0.6667, 0.4159], ["N", 0.8333, 0.1667, 0.4159], ["Ga", 0.0, 0.5, 0.3744], ["Ga", 0.1667, 0.8333, 0.3744], ["Ga", 0.0, 0.0, 0.3744], ["Ga", 0.1667, 0.3333, 0.3744], ["Ga", 0.3333, 0.6667, 0.3744], ["Ga", 0.3333, 0.1667, 0.3744], ["Ga", 0.5, 0.5, 0.3744], ["Ga", 0.6667, 0.8333, 0.3744], ["Ga", 0.5, 0.0, 0.3744], ["Ga", 0.6667, 0.3333, 0.3744], ["Ga", 0.8333, 0.6667, 0.3744], ["Ga", 0.8333, 0.1667, 0.3744], ["N", 0.1667, 0.6667, 0.3608], ["N", 0.3333, 1.0, 0.3608], ["N", 0.1667, 0.1667, 0.3608], ["N", 0.3333, 0.5, 0.3608], ["N", 0.5, 0.8333, 0.3608], ["N", 0.5, 0.3333, 0.3608], ["N", 0.6667, 0.6667, 0.3608], ["N", 0.8333, 1.0, 0.3608], ["N", 0.6667, 0.1667, 0.3608], ["N", 0.8333, 0.5, 0.3608], ["N", 0.0, 0.8333, 0.3608], ["N", 1.0, 0.3333, 0.3608], ["H", 0.3333, 1.0, 0.3392], ["H", 0.1667, 0.1667, 0.3392], ["H", 0.3333, 0.5, 0.3392], ["H", 0.5, 0.8333, 0.3392], ["H", 0.6667, 0.6667, 0.3392], ["H", 0.6667, 0.1667, 0.3392], ["H", 0.8333, 0.5, 0.3392], ["H", 0.0, 0.8333, 0.3392], ["H", 1.0, 0.3333, 0.3392], ["Ga", 0.0017, 0.5015, 0.0017], ["Ga", 0.1673, 0.8406, 0.9993], ["Ga", 0.0156, 0.0171, 0.9966], ["Ga", 0.1782, 0.3439, 0.998], ["Ga", 0.3339, 0.6749, 0.0022], ["Ga", 0.3363, 0.1713, 0.0009], ["Ga", 0.4997, 0.5012, 0.0064], ["Ga", 0.6718, 0.8321, 0.9974], ["Ga", 0.5058, 0.0058, 0.0065], ["Ga", 0.672, 0.3378, 0.9966], ["Ga", 0.8394, 0.6717, 0.0016], ["Ga", 0.8375, 0.1696, 0.9967], ["N", 0.167, 0.6728, 0.0147], ["N", 0.3386, 0.0059, 0.0139], ["N", 0.1751, 0.1762, 0.0147], ["N", 0.3381, 0.5104, 0.0152], ["N", 0.5087, 0.8392, 0.0133], ["N", 0.5056, 0.3364, 0.0133], ["N", 0.6689, 0.6678, 0.0143], ["N", 0.8379, 0.0021, 0.0111], ["N", 0.6733, 0.1734, 0.0131], ["N", 0.8333, 0.5017, 0.0137], ["N", 0.0027, 0.8438, 0.0133], ["N", 0.0053, 0.3334, 0.0126], ["Ga", 0.1658, 0.6675, 0.0553], ["Ga", 0.3321, 0.0002, 0.0556], ["Ga", 0.1664, 0.1674, 0.0549], ["Ga", 0.3317, 0.5, 0.0561], ["Ga", 0.5019, 0.8329, 0.0554], ["Ga", 0.5011, 0.3323, 0.0552], ["Ga", 0.6683, 0.6684, 0.0557], ["Ga", 0.8351, 0.0008, 0.0532], ["Ga", 0.6703, 0.1698, 0.055], ["Ga", 0.8329, 0.4999, 0.0548], ["Ga", 0.0008, 0.8361, 0.0544], ["Ga", 0.0009, 0.3324, 0.0541], ["N", 0.0, 0.5, 0.0686], ["N", 0.1667, 0.8333, 0.0686], ["N", 0.0, 0.0, 0.0686], ["N", 0.1667, 0.3333, 0.0686], ["N", 0.3333, 0.6667, 0.0686], ["N", 0.3333, 0.1667, 0.0686], ["N", 0.5, 0.5, 0.0686], ["N", 0.6667, 0.8333, 0.0686], ["N", 0.5, 0.0, 0.0686], ["N", 0.6667, 0.3333, 0.0686], ["N", 0.8333, 0.6667, 0.0686], ["N", 0.8333, 0.1667, 0.0686], ["Ga", 0.0, 0.5, 0.1101], ["Ga", 0.1667, 0.8333, 0.1101], ["Ga", 0.0, 0.0, 0.1101], ["Ga", 0.1667, 0.3333, 0.1101], ["Ga", 0.3333, 0.6667, 0.1101], ["Ga", 0.3333, 0.1667, 0.1101], ["Ga", 0.5, 0.5, 0.1101], ["Ga", 0.6667, 0.8333, 0.1101], ["Ga", 0.5, 0.0, 0.1101], ["Ga", 0.6667, 0.3333, 0.1101], ["Ga", 0.8333, 0.6667, 0.1101], ["Ga", 0.8333, 0.1667, 0.1101], ["N", 0.1667, 0.6667, 0.1236], ["N", 0.3333, 1.0, 0.1236], ["N", 0.1667, 0.1667, 0.1236], ["N", 0.3333, 0.5, 0.1236], ["N", 0.5, 0.8333, 0.1236], ["N", 0.5, 0.3333, 0.1236], ["N", 0.6667, 0.6667, 0.1236], ["N", 0.8333, 1.0, 0.1236], ["N", 0.6667, 0.1667, 0.1236], ["N", 0.8333, 0.5, 0.1236], ["N", 0.0, 0.8333, 0.1236], ["N", 1.0, 0.3333, 0.1236], ["Ga", 0.1667, 0.6667, 0.1651], ["Ga", 0.3333, 1.0, 0.1651], ["Ga", 0.1667, 0.1667, 0.1651], ["Ga", 0.3333, 0.5, 0.1651], ["Ga", 0.5, 0.8333, 0.1651], ["Ga", 0.5, 0.3333, 0.1651], ["Ga", 0.6667, 0.6667, 0.1651], ["Ga", 0.8333, 1.0, 0.1651], ["Ga", 0.6667, 0.1667, 0.1651], ["Ga", 0.8333, 0.5, 0.1651], ["Ga", 0.0, 0.8333, 0.1651], ["Ga", 1.0, 0.3333, 0.1651], ["N", 0.0, 0.5, 0.1787], ["N", 0.1667, 0.8333, 0.1787], ["N", 0.0, 0.0, 0.1787], ["N", 0.1667, 0.3333, 0.1787], ["N", 0.3333, 0.6667, 0.1787], ["N", 0.3333, 0.1667, 0.1787], ["N", 0.5, 0.5, 0.1787], ["N", 0.6667, 0.8333, 0.1787], ["N", 0.5, 0.0, 0.1787], ["N", 0.6667, 0.3333, 0.1787], ["N", 0.8333, 0.6667, 0.1787], ["N", 0.8333, 0.1667, 0.1787], ["Ga", 0.0, 0.5, 0.2201], ["Ga", 0.1667, 0.8333, 0.2201], ["Ga", 0.0, 0.0, 0.2201], ["Ga", 0.1667, 0.3333, 0.2201], ["Ga", 0.3333, 0.6667, 0.2201], ["Ga", 0.3333, 0.1667, 0.2201], ["Ga", 0.5, 0.5, 0.2201], ["Ga", 0.6667, 0.8333, 0.2201], ["Ga", 0.5, 0.0, 0.2201], ["Ga", 0.6667, 0.3333, 0.2201], ["Ga", 0.8333, 0.6667, 0.2201], ["Ga", 0.8333, 0.1667, 0.2201], ["N", 0.1667, 0.6667, 0.2337], ["N", 0.3333, 1.0, 0.2337], ["N", 0.1667, 0.1667, 0.2337], ["N", 0.3333, 0.5, 0.2337], ["N", 0.5, 0.8333, 0.2337], ["N", 0.5, 0.3333, 0.2337], ["N", 0.6667, 0.6667, 0.2337], ["N", 0.8333, 1.0, 0.2337], ["N", 0.6667, 0.1667, 0.2337], ["N", 0.8333, 0.5, 0.2337], ["N", 0.0, 0.8333, 0.2337], ["N", 1.0, 0.3333, 0.2337], ["H", 0.3333, 1.0, 0.2553], ["H", 0.1667, 0.1667, 0.2553], ["H", 0.3333, 0.5, 0.2553], ["H", 0.5, 0.8333, 0.2553], ["H", 0.6667, 0.6667, 0.2553], ["H", 0.6667, 0.1667, 0.2553], ["H", 0.8333, 0.5, 0.2553], ["H", 0.0, 0.8333, 0.2553], ["H", 1.0, 0.3333, 0.2553], ["N", 0.1467, 0.3536, 0.6346], ["Tb", 0.8118, 0.4682, 0.6556], ["N", 0.3932, 0.7345, 0.8978], ["O", 0.3951, 0.6559, 0.8083], ["O", 0.5481, 0.6953, 0.859], ["O", 0.0408, 0.791, 0.8667], ["O", 0.2768, 0.53, 0.7439], ["O", 0.9737, 0.675, 0.7777], ["N", 0.1635, 0.7072, 0.7215], ["N", 0.7251, 0.0781, 0.7745], ["O", 0.342, 0.1585, 0.6359], ["N", 0.5059, 0.1667, 0.8911], ["O", 0.8544, 0.4209, 0.793], ["Tb", 0.5073, 0.3069, 0.9266], ["O", 0.7224, 0.9105, 0.8129], ["Tb", 0.1553, 0.6801, 0.9416], ["O", 0.0921, 0.1915, 0.8039], ["O", 0.1217, 0.4851, 0.6765], ["Tb", 0.4845, 0.9093, 0.8012], ["O", 0.4605, 0.3963, 0.6841], ["O", 0.9976, 0.5025, 0.9636], ["Tb", 0.4227, 0.6012, 0.9364], ["O", 0.0008, 0.9856, 0.8374], ["O", 0.8166, 0.1601, 0.9581], ["Tb", 0.5041, 0.6994, 0.73], ["Tb", 0.2764, 0.397, 0.7799], ["Tb", 0.7744, 0.2458, 0.7341], ["Tb", 0.5565, 0.9753, 0.8838], ["O", 0.2834, 0.6287, 0.6351], ["N", 0.669, 0.7962, 0.9577], ["O", 0.773, 0.1009, 0.6326], ["P", 0.6598, 0.2814, 0.8803], ["P", 0.2919, 0.8339, 0.7374], ["O", 0.1708, 0.8551, 0.9619], ["P", 0.5502, 0.4227, 0.7693], ["O", 0.51, 0.9787, 0.6296], ["O", 0.5592, 0.305, 0.7507], ["Tb", 0.6525, 0.478, 0.7117], ["O", 0.3039, 0.7955, 0.7682], ["P", 0.1346, 0.486, 0.644], ["N", 0.8549, 0.4897, 0.7409], ["Tb", 0.1871, 0.3176, 0.8768], ["O", 0.0421, 0.5415, 0.9062], ["P", 0.4074, 0.63, 0.8747], ["O", 0.4276, 0.8653, 0.7213], ["O", 0.9825, 0.9248, 0.704], ["Tb", 0.1749, 0.0506, 0.669], ["Tb", 0.9667, 0.185, 0.6632], ["N", 0.266, 0.5467, 0.8551], ["Tb", 0.3399, 0.1326, 0.7661], ["O", 0.8765, 0.9509, 0.768], ["Tb", 0.0388, 0.797, 0.8191], ["Tb", 0.5068, 0.5837, 0.6589], ["O", 0.3938, 0.5023, 0.8934], ["Tb", 0.1674, 0.6962, 0.8731], ["O", 0.9597, 0.2304, 0.8538], ["O", 0.3856, 0.6176, 0.69], ["N", 0.759, 0.2136, 0.8871], ["O", 0.8058, 0.7757, 0.9171], ["P", 0.6333, 0.9643, 0.6438], ["O", 0.8318, 0.6782, 0.9626], ["O", 0.1945, 0.0321, 0.8061], ["N", 0.6982, 0.5857, 0.6316], ["Tb", 0.9957, 0.1066, 0.7323], ["P", 0.2115, 0.2145, 0.9491], ["N", 0.7062, 0.5441, 0.7794], ["P", 0.2434, 0.5974, 0.8219], ["O", 0.6119, 0.9869, 0.6745], ["N", 0.253, 0.3701, 0.9608], ["O", 0.1313, 0.2008, 0.6911], ["O", 0.3015, 0.948, 0.6736], ["Tb", 0.6215, 0.6673, 0.8102], ["N", 0.0596, 0.0865, 0.958], ["O", 0.6638, 0.3238, 0.8496], ["Tb", 0.8571, 0.0149, 0.9335], ["O", 0.6804, 0.3048, 0.6919], ["Tb", 0.9817, 0.7413, 0.7249], ["O", 0.6516, 0.2861, 0.6315], ["N", 0.0082, 0.503, 0.6319], ["N", 0.6343, 0.8248, 0.6359], ["O", 0.7163, 0.4082, 0.9015], ["Tb", 0.829, 0.7989, 0.6689], ["P", 0.8703, 0.1637, 0.8805], ["Tb", 0.5102, 0.1421, 0.6632], ["O", 0.9856, 0.3041, 0.7564], ["O", 0.6445, 0.6866, 0.6967], ["P", 0.1336, 0.1105, 0.8249], ["O", 0.3301, 0.6838, 0.9639], ["P", 0.729, 0.7, 0.9442], ["O", 0.6155, 0.8053, 0.7698], ["Tb", 0.8652, 0.3613, 0.9293], ["O", 0.8088, 0.7078, 0.831], ["N", 0.1377, 0.4672, 0.8038], ["Tb", 0.291, 0.3932, 0.7099], ["Tb", 0.286, 0.744, 0.6805], ["O", 0.4837, 0.9805, 0.8446], ["O", 0.2507, 0.2299, 0.9172], ["N", 0.9908, 0.9991, 0.6409], ["Tb", 0.8569, 0.8263, 0.8685], ["O", 0.3331, 0.1847, 0.9615], ["N", 0.1998, 0.7145, 0.8266], ["Tb", 0.443, 0.1775, 0.8341], ["O", 0.5991, 0.5519, 0.9385], ["O", 0.266, 0.9597, 0.7368], ["P", 0.8383, 0.524, 0.7732], ["O", 0.6605, 0.3203, 0.9584], ["Tb", 0.9236, 0.263, 0.8027], ["P", 0.7459, 0.9486, 0.7803], ["O", 0.8708, 0.1642, 0.7054], ["N", 0.4496, 0.3519, 0.7963], ["O", 0.9805, 0.2305, 0.906], ["N", 0.2475, 0.2042, 0.8477], ["O", 0.4579, 0.0844, 0.7951], ["N", 0.4945, 0.4965, 0.7476], ["Tb", 0.0966, 0.5406, 0.7586], ["N", 0.7916, 0.9987, 0.8853], ["O", 0.2176, 0.2299, 0.7471], ["N", 0.8638, 0.6339, 0.6872]]}, "definitions": "The barrier for holes is the channel's valence edge less the insulator's, and that for electrons is the insulator's conduction edge less the channel's. By our own rule, the glass's valence edge passes over one filled level for every 20 anions, which in oxides usually puts it 0.2 to 0.7 eV under the highest, and with nitrogen can put it further. Its conduction edge passes over up to as many empty levels that are spread over fewer than ten atoms.", "run_times": ["r²SCAN and HSE06 on the channel's crystal in our DFT code (4 atoms): 11 s on 16 vCPUs (Intel Xeon).", "melt, quench and vibrations of the glass with PET-MAD, 6 runs (103 atoms): 899 to 2,210 s each on 4 vCPUs (AMD EPYC, Intel Xeon).", "r²SCAN relaxation of the glass in our DFT code, 6 runs (103 atoms): 156 to 499 s each on 16 vCPUs (AMD EPYC, Intel Xeon).", "levels of the glass in our DFT code, once with HSE06 and twice with dielectric-dependent PBE0, 6 runs (103 atoms): 194 to 266 s each on 16 vCPUs (AMD EPYC).", "melt and quench of the insulator on the channel with PET-MAD, 10 runs (286 atoms): 1,397 to 1,764 s each on 16 vCPUs (AMD EPYC).", "r²SCAN relaxation of the stack in our DFT code, 10 runs (376 atoms): 423 to 1,496 s each on 16 vCPUs (AMD EPYC, Intel Xeon)."]}